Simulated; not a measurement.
{"material": "Au₃Zn on 6H-SiC(0001)", "family": "contacts to silicon carbide", "design": {"semiconductor": "6H-SiC", "face": "(0001)", "contact": "Au3Zn"}, "name": "Au₃Zn on 6H-SiC(0001)", "semiconductor": "6H-SiC", "semiconductor_face": "(0001)", "contact": "Au3Zn", "contact_structure": "relaxed from COD 1510522", "contact_space_group": "Cmce", "spin": "none, so any magnetic order is left out", "terminating_element": null, "segregated_element": null, "method": "Periodic cells of alternating semiconductor and contact, each with two interfaces and its own orientation of the contact, which takes the strain. The learned potential PET-MAD chose each cell's endings and arrangement. Our DFT code then relaxed all but the semiconductor's middle in r²SCAN (PAW, 480 eV). A barrier joins r²SCAN's Fermi level to the bulk's HSE06 band edges through the electrostatic potential in that middle, with spin–orbit coupling in the valence edge. It is the named face's, and the interface energy is the mean of that face's and the opposite one's. The interface energy is against the bulk semiconductor and the strained contact, whose strain energy is the learned potential's, at the chemical potentials given, which are in the middle of any range that is left free, and against the pure element for any added atoms. That with no reservoir has each cell at the potentials that favour it least, of those that the two crystals allow. A relaxation has settled once its forces are under 0.12 eV/Å and the next step promises under 0.03 eV, or once they are under 0.35 eV/Å and two steps have gained under 0.03 eV.", "check_against_measurements": {"summary": "This method failed its comparison with measurements on such contacts. Against 8 published barriers of cleanly laid or reacted contacts on bare 6H-SiC, it was 0.39 eV off (root mean square), and 0.18 eV too high on average. Seven more, on oxygen-covered 3C-SiC, were 0.71 eV too low. Over all 15, the difference between two contacts was 0.51 eV off, which is worse than the 0.41 eV of predicting none, and had the right sign in only 12 of 23 pairs that differ by 0.2 eV or more. Most compounds, and interface energies, are unchecked. The calculated gaps are 0.11 to 0.14 eV under the measured ones in Hara's thesis (Kyoto University). So these values are this method's, and aren't known to be a real contact's.", "properties": {}}, "notes": ["on this polar face the barrier is rough, as the potential's slope in the semiconductor's middle is followed in a straight line to the face", "every interface is clean and at 0 K; the search lets the outer 3 to 4 Å of each crystal mix, which for a reactive metal can take up most or all of the contact, as that may be only 11 Å thick", "the search is short and can miss the lowest arrangement, and the barriers have no image lowering or band bending", "the k-mesh is shifted to leave out the zone's centre, so states at a band's very edge aren't sampled; a negative barrier means that the Fermi level lies in the band, and its size is rough", "VASP supplied the band edges' small steps from the k-mesh to the true extrema, and the spin–orbit shift", "the search could add or remove outer atoms, so the element that meets the contact needn't be the one that usually ends this face"], "electron_barrier_eV": 1.45, "hole_barrier_eV": 1.46, "hse06_band_gap_eV": 2.91, "interface_energy_J_per_m2": 1.62, "interface_energy_with_no_reservoir_J_per_m2": 1.99, "values_are": "means over the cells", "cells_without_a_result": 0, "barrier_standard_error_eV": 0.16, "barrier_standard_error_is": "from the 0.27 eV by which such a contact's cells usually scatter", "chemical_potentials_against_the_elements_eV": {"Si": -0.36, "C": -0.36, "Au": -0.1, "Zn": -0.31}, "cells": [{"contact_face": "(110)", "contact_strains_percent": [5.2, -5.7], "area_angstrom2": 49.2, "formula": "C48Au26Si53Zn11", "electron_barrier_eV": 1.48, "hole_barrier_eV": 1.43, "interface_energy_J_per_m2": 1.58, "rough_electron_barrier_at_the_opposite_face_eV": 1.53, "k_mesh": [6, 4, 1], "largest_force_eV_per_angstrom": 0.064, "relaxation_settled": true, "thickest_mixed_layer_angstrom": 0.0, "contact_atoms": 37, "contact_atoms_over_3.6_angstrom_from_the_semiconductors": 23, "structure_from_the_learned_potential": {"lattice_angstrom": [[0.0, 5.329, 0.0], [-9.23, 0.0, 0.0], [1.967, 0.814, 35.204]], "species": ["Zn", "Au", "Au", "Au", "Zn", "Au", "Au", "Au", "Zn", "Au", "Au", "Zn", "Si", "Si", "Si", "Si", "Si", "C", "C", "C", "C", "C", "C", "Si", "Si", "Si", "Si", "Si", "Si", "C", "C", "C", "C", "C", "C", "Si", "Si", "Si", "Si", "Si", "Si", "C", "C", "C", "C", "C", "C", "Si", "Si", "Si", "Si", "Si", "Si", "C", "C", "C", "C", "C", "C", "Si", "Si", "Si", "Si", "Si", "Si", "C", "C", "C", "C", "C", "C", "Si", "Si", "Si", "Si", "Si", "Si", "C", "C", "C", "C", "C", "C", "Si", "Si", "Si", "Si", "Si", "Si", "C", "C", "C", "C", "C", "C", "Si", "Si", "Si", "Si", "Si", "Si", "C", "C", "C", "C", "C", "C", "Si", "Si", "Si", "Si", "Si", "Si", "Zn", "Au", "Zn", "Au", "Au", "Au", "Zn", "Au", "Au", "Au", "Au", "Zn", "Au", "Zn", "Au", "Au", "Au", "Au", "Zn", "Au", "Au", "Zn", "Au", "Au", "Au"], "cartesian_positions_angstrom": [[-3.794, 1.531, -14.451], [-3.552, 4.205, -14.282], [-1.187, 2.498, -14.07], [-0.916, 5.179, -13.233], [-7.604, 4.33, -13.03], [-7.96, 1.703, -12.872], [-5.428, 0.489, -12.504], [-3.066, 2.174, -11.97], [-3.068, 4.748, -11.73], [-0.424, 3.265, -11.234], [-5.776, 3.224, -11.205], [-7.717, 4.383, -9.824], [-3.084, 1.248, -9.778], [-4.869, 4.95, -9.73], [-1.291, 4.952, -9.728], [-8.952, 1.486, -9.713], [-6.449, 1.445, -9.698], [-3.076, 1.765, -7.931], [-1.516, 4.463, -7.889], [-4.642, 4.455, -7.888], [-9.201, 1.772, -7.846], [-6.183, 1.77, -7.839], [-7.693, 4.43, -7.794], [-1.524, 2.669, -7.315], [-4.631, 2.666, -7.312], [-3.08, 5.314, -7.248], [-7.692, 2.684, -7.203], [-9.203, 5.323, -7.2], [-6.182, 5.318, -7.198], [-6.152, 5.327, -5.317], [-7.694, 2.66, -5.314], [-3.079, 5.326, -5.356], [-4.614, 2.664, -5.384], [-0.004, -0.001, -5.319], [-1.542, 2.666, -5.386], [-7.693, 4.438, -4.706], [-0.006, 1.777, -4.718], [-4.615, 4.436, -4.723], [-6.15, 1.777, -4.718], [-1.541, 4.436, -4.724], [-3.077, 1.779, -4.738], [-7.692, 4.441, -2.831], [0.0, 1.776, -2.831], [-4.615, 4.441, -2.831], [-6.153, 1.776, -2.831], [-1.538, 4.441, -2.831], [-3.077, 1.776, -2.831], [0.0, 3.553, -2.204], [-1.538, 0.888, -2.204], [-6.153, 3.553, -2.204], [-7.692, 0.888, -2.204], [-3.077, 3.553, -2.204], [-4.615, 0.888, -2.204], [0.0, 3.553, -0.317], [-1.538, 0.888, -0.317], [-6.153, 3.553, -0.317], [-7.692, 0.888, -0.317], [-3.077, 3.553, -0.317], [-4.615, 0.888, -0.317], [-6.153, 5.329, 0.314], [-7.692, 2.664, 0.314], [-3.077, 5.329, 0.314], [-4.615, 2.664, 0.314], [0.0, 0.0, 0.314], [-1.538, 2.664, 0.314], [-6.153, 5.329, 2.206], [-7.692, 2.664, 2.206], [-3.077, 5.329, 2.206], [-4.615, 2.664, 2.206], [0.0, 0.0, 2.206], [-1.538, 2.664, 2.206], [0.0, 3.553, 2.831], [-1.538, 0.888, 2.831], [-6.153, 3.553, 2.831], [-7.692, 0.888, 2.831], [-3.077, 3.553, 2.831], [-4.615, 0.888, 2.831], [-0.002, 3.551, 4.724], [-1.538, 0.886, 4.723], [-6.154, 3.557, 4.718], [-7.694, 0.89, 4.72], [-3.072, 3.553, 4.721], [-4.613, 0.891, 4.717], [-7.696, 4.443, 5.346], [-0.004, 1.773, 5.353], [-4.612, 4.442, 5.34], [-6.153, 1.779, 5.338], [-1.536, 4.44, 5.357], [-3.075, 1.777, 5.348], [-6.155, 1.781, 7.22], [-4.608, 4.444, 7.223], [-7.698, 4.444, 7.235], [-3.073, 1.78, 7.238], [-0.009, 1.772, 7.248], [-1.532, 4.441, 7.257], [-6.149, 5.33, 7.843], [-7.696, 2.663, 7.853], [-4.615, 2.67, 7.855], [-3.075, 5.334, 7.87], [-1.542, 2.666, 7.889], [-9.227, 5.331, 7.896], [-6.142, 5.326, 9.717], [-7.698, 2.656, 9.731], [-4.622, 2.674, 9.741], [-3.071, 0.01, 9.759], [-1.55, 2.669, 9.802], [-9.219, 5.332, 9.828], [-6.156, 1.769, 10.36], [-7.652, 4.42, 10.386], [-4.615, 4.449, 10.396], [-1.551, 4.456, 10.451], [-9.22, 1.798, 10.442], [-3.105, 1.779, 10.422], [-6.17, 1.65, 12.724], [-7.149, 4.225, 12.737], [-4.398, 4.414, 12.816], [-1.697, 4.564, 12.876], [-0.11, 2.263, 12.818], [-3.281, 1.728, 12.858], [-8.723, 0.26, 14.231], [-5.287, 2.965, 14.835], [-6.117, 0.299, 14.928], [-3.136, 4.935, 15.285], [-0.442, 3.387, 15.362], [-2.832, 2.258, 15.478], [-0.775, 0.757, 16.438], [-7.531, 4.901, 16.953], [-7.492, 2.246, 16.758], [-5.12, 3.826, 17.562], [-4.783, 1.159, 17.218], [-2.416, 2.408, 18.127], [-2.717, 5.036, 18.221], [-9.462, 4.084, 18.454], [-9.041, 1.414, 19.152], [-6.492, 2.386, 19.422], [-6.807, 5.044, 19.578], [-4.126, 3.685, 20.377], [-4.277, 1.014, 20.029]]}, "structure_relaxed_in_r2scan": {"lattice_angstrom": [[0.0, 5.329, 0.0], [-9.23, 0.0, 0.0], [1.885, 0.804, 35.186]], "species": ["Zn", "Au", "Au", "Au", "Zn", "Au", "Au", "Au", "Zn", "Au", "Au", "Zn", "Si", "Si", "Si", "Si", "Si", "C", "C", "C", "C", "C", "C", "Si", "Si", "Si", "Si", "Si", "Si", "C", "C", "C", "C", "C", "C", "Si", "Si", "Si", "Si", "Si", "Si", "C", "C", "C", "C", "C", "C", "Si", "Si", "Si", "Si", "Si", "Si", "C", "C", "C", "C", "C", "C", "Si", "Si", "Si", "Si", "Si", "Si", "C", "C", "C", "C", "C", "C", "Si", "Si", "Si", "Si", "Si", "Si", "C", "C", "C", "C", "C", "C", "Si", "Si", "Si", "Si", "Si", "Si", "C", "C", "C", "C", "C", "C", "Si", "Si", "Si", "Si", "Si", "Si", "C", "C", "C", "C", "C", "C", "Si", "Si", "Si", "Si", "Si", "Si", "Zn", "Au", "Zn", "Au", "Au", "Au", "Zn", "Au", "Au", "Au", "Au", "Zn", "Au", "Zn", "Au", "Au", "Au", "Au", "Zn", "Au", "Au", "Zn", "Au", "Au", "Au"], "cartesian_positions_angstrom": [[-3.693, 1.525, -14.495], [-3.464, 4.202, -14.242], [-1.14, 2.518, -14.038], [-0.898, 5.224, -13.225], [-7.634, 4.382, -13.047], [-7.893, 1.733, -12.824], [-5.33, 0.382, -12.633], [-3.082, 2.148, -12.001], [-3.026, 4.7, -11.652], [-0.42, 3.275, -11.239], [-5.81, 3.231, -11.212], [-7.729, 4.443, -9.804], [-3.112, 1.255, -9.795], [-4.891, 4.954, -9.731], [-1.28, 4.956, -9.715], [-8.976, 1.501, -9.703], [-6.458, 1.462, -9.684], [-3.082, 1.759, -7.947], [-1.521, 4.464, -7.889], [-4.654, 4.454, -7.892], [-9.204, 1.767, -7.839], [-6.197, 1.762, -7.832], [-7.703, 4.424, -7.779], [-1.529, 2.664, -7.318], [-4.64, 2.661, -7.317], [-3.086, 5.314, -7.247], [-7.701, 2.678, -7.193], [-9.212, 5.321, -7.184], [-6.188, 5.314, -7.186], [-6.156, 5.328, -5.312], [-7.696, 2.661, -5.311], [-3.083, 5.328, -5.357], [-4.616, 2.664, -5.388], [-0.007, 0.001, -5.311], [-1.547, 2.666, -5.389], [-7.696, 4.437, -4.701], [-0.01, 1.78, -4.715], [-4.617, 4.434, -4.723], [-6.152, 1.779, -4.716], [-1.545, 4.435, -4.723], [-3.081, 1.781, -4.738], [-7.692, 4.441, -2.831], [0.0, 1.776, -2.831], [-4.615, 4.441, -2.831], [-6.153, 1.776, -2.831], [-1.538, 4.441, -2.831], [-3.077, 1.776, -2.831], [0.0, 3.553, -2.204], [-1.538, 0.888, -2.204], [-6.153, 3.553, -2.204], [-7.692, 0.888, -2.204], [-3.077, 3.553, -2.204], [-4.615, 0.888, -2.204], [0.0, 3.553, -0.317], [-1.538, 0.888, -0.317], [-6.153, 3.553, -0.317], [-7.692, 0.888, -0.317], [-3.077, 3.553, -0.317], [-4.615, 0.888, -0.317], [-6.153, 5.329, 0.314], [-7.692, 2.664, 0.314], [-3.077, 5.329, 0.314], [-4.615, 2.664, 0.314], [0.0, 0.0, 0.314], [-1.538, 2.664, 0.314], [-6.153, 5.329, 2.206], [-7.692, 2.664, 2.206], [-3.077, 5.329, 2.206], [-4.615, 2.664, 2.206], [0.0, 0.0, 2.206], [-1.538, 2.664, 2.206], [0.0, 3.553, 2.831], [-1.538, 0.888, 2.831], [-6.153, 3.553, 2.831], [-7.692, 0.888, 2.831], [-3.077, 3.553, 2.831], [-4.615, 0.888, 2.831], [-0.001, 3.549, 4.723], [-1.54, 0.883, 4.722], [-6.155, 3.554, 4.718], [-7.695, 0.889, 4.72], [-3.074, 3.552, 4.72], [-4.614, 0.889, 4.718], [-7.695, 4.442, 5.347], [-0.006, 1.772, 5.352], [-4.613, 4.441, 5.341], [-6.154, 1.778, 5.34], [-1.536, 4.437, 5.356], [-3.076, 1.776, 5.348], [-6.157, 1.777, 7.223], [-4.609, 4.441, 7.226], [-7.697, 4.44, 7.239], [-3.078, 1.775, 7.24], [-0.011, 1.77, 7.248], [-1.533, 4.436, 7.256], [-6.147, 5.328, 7.847], [-7.699, 2.658, 7.854], [-4.619, 2.666, 7.858], [-3.075, 5.328, 7.871], [-1.546, 2.66, 7.889], [-9.228, 5.327, 7.896], [-6.141, 5.327, 9.732], [-7.708, 2.656, 9.739], [-4.625, 2.666, 9.753], [-3.069, 0.0, 9.765], [-1.553, 2.662, 9.81], [-9.218, 5.326, 9.832], [-6.167, 1.772, 10.355], [-7.657, 4.42, 10.389], [-4.612, 4.44, 10.393], [-1.543, 4.448, 10.446], [-9.226, 1.786, 10.426], [-3.106, 1.768, 10.411], [-6.281, 1.694, 12.734], [-7.113, 4.269, 12.707], [-4.345, 4.385, 12.804], [-1.673, 4.57, 12.848], [-0.108, 2.251, 12.801], [-3.367, 1.698, 12.819], [-8.67, 0.286, 14.233], [-5.245, 2.967, 14.838], [-6.064, 0.291, 14.896], [-3.096, 4.908, 15.284], [-0.432, 3.429, 15.374], [-2.776, 2.233, 15.415], [-0.727, 0.805, 16.425], [-7.53, 4.886, 16.892], [-7.449, 2.245, 16.743], [-5.133, 3.832, 17.661], [-4.725, 1.167, 17.15], [-2.416, 2.433, 18.104], [-2.711, 5.052, 18.206], [-9.466, 4.115, 18.44], [-9.048, 1.441, 19.121], [-6.53, 2.396, 19.448], [-6.859, 5.043, 19.58], [-4.104, 3.691, 20.504], [-4.338, 1.022, 19.944]]}}, {"contact_face": "(310)", "contact_strains_percent": [3.5, -5.7], "area_angstrom2": 65.6, "formula": "C64Au35Si72Zn12", "electron_barrier_eV": 1.45, "hole_barrier_eV": 1.46, "interface_energy_J_per_m2": 1.59, "rough_electron_barrier_at_the_opposite_face_eV": 1.08, "k_mesh": [6, 2, 1], "largest_force_eV_per_angstrom": 0.042, "relaxation_settled": true, "thickest_mixed_layer_angstrom": 0.0, "contact_atoms": 47, "contact_atoms_over_3.6_angstrom_from_the_semiconductors": 30, "structure_from_the_learned_potential": {"lattice_angstrom": [[0.0, 5.329, 0.0], [-12.307, 0.0, 0.0], [-4.401, -2.17, 34.904]], "species": ["Au", "Au", "Zn", "Zn", "Au", "Au", "Zn", "Au", "Au", "Au", "Au", "Au", "Au", "Si", "Si", "Si", "Si", "Si", "Si", "Si", "Si", "C", "C", "C", "C", "C", "C", "C", "C", "Si", "Si", "Si", "Si", "Si", "Si", "Si", "Si", "C", "C", "C", "C", "C", "C", "C", "C", "Si", "Si", "Si", "Si", "Si", "Si", "Si", "Si", "C", "C", "C", "C", "C", "C", "C", "C", "Si", "Si", "Si", "Si", "Si", "Si", "Si", "Si", "C", "C", "C", "C", "C", "C", "C", "C", "Si", "Si", "Si", "Si", "Si", "Si", "Si", "Si", "C", "C", "C", "C", "C", "C", "C", "C", "Si", "Si", "Si", "Si", "Si", "Si", "Si", "Si", "C", "C", "C", "C", "C", "C", "C", "C", "Si", "Si", "Si", "Si", "Si", "Si", "Si", "Si", "C", "C", "C", "C", "C", "C", "C", "C", "Si", "Si", "Si", "Si", "Si", "Si", "Si", "Si", "C", "C", "C", "C", "C", "C", "C", "C", "Si", "Si", "Si", "Si", "Si", "Si", "Si", "Si", "Au", "Au", "Au", "Au", "Zn", "Au", "Au", "Au", "Zn", "Au", "Zn", "Au", "Au", "Au", "Zn", "Au", "Au", "Zn", "Au", "Au", "Au", "Au", "Zn", "Au", "Au", "Zn", "Au", "Au", "Au", "Au", "Zn", "Au", "Au", "Zn"], "cartesian_positions_angstrom": [[0.002, 4.683, -13.942], [-2.709, 4.105, -13.625], [-3.237, 1.487, -13.401], [-5.31, 4.181, -13.324], [-5.966, 1.451, -13.319], [-7.728, 3.518, -12.632], [-9.993, 4.726, -12.477], [-0.842, 2.328, -12.545], [-10.237, 2.046, -12.179], [-4.462, 2.748, -11.25], [-3.043, 0.067, -11.145], [-7.958, 0.706, -11.185], [-12.173, 0.141, -11.159], [-6.032, 1.478, -9.807], [-9.08, 2.371, -9.808], [-10.975, 3.916, -9.763], [-1.482, 4.146, -9.724], [-5.042, 4.577, -9.722], [-2.659, 1.998, -9.705], [-7.469, 4.162, -9.718], [-0.168, 2.015, -9.648], [-9.23, 1.81, -7.938], [-10.801, 4.416, -7.911], [-6.153, 1.767, -7.904], [-4.633, 4.438, -7.876], [-3.051, 1.789, -7.866], [-1.534, 4.431, -7.858], [-7.685, 4.457, -7.852], [-0.005, 1.762, -7.788], [-9.249, 0.011, -7.332], [-3.084, -0.003, -7.268], [-4.613, 2.664, -7.264], [-12.308, 5.315, -7.231], [-7.69, 2.668, -7.245], [-10.761, 2.656, -7.216], [-6.163, 0.005, -7.207], [-1.532, 2.664, -7.164], [-9.241, 0.006, -5.396], [-10.761, 2.663, -5.334], [-6.155, 5.334, -5.33], [-7.69, 2.66, -5.354], [-3.079, 5.329, -5.364], [-4.618, 2.663, -5.362], [-0.0, -0.007, -5.341], [-1.541, 2.666, -5.303], [-10.763, 4.443, -4.721], [0.006, 1.772, -4.707], [-7.703, 4.444, -4.728], [-9.227, 1.769, -4.721], [-4.615, 4.44, -4.719], [-6.154, 1.78, -4.713], [-1.541, 4.447, -4.708], [-3.085, 1.773, -4.713], [-10.768, 4.441, -2.831], [0.0, 1.776, -2.831], [-7.692, 4.441, -2.831], [-9.23, 1.776, -2.831], [-4.615, 4.441, -2.831], [-6.153, 1.776, -2.831], [-1.538, 4.441, -2.831], [-3.077, 1.776, -2.831], [0.0, 3.553, -2.204], [-1.538, 0.888, -2.204], [-9.23, 3.553, -2.204], [-10.768, 0.888, -2.204], [-6.153, 3.553, -2.204], [-7.692, 0.888, -2.204], [-3.077, 3.553, -2.204], [-4.615, 0.888, -2.204], [0.0, 3.553, -0.317], [-1.538, 0.888, -0.317], [-9.23, 3.553, -0.317], [-10.768, 0.888, -0.317], [-6.153, 3.553, -0.317], [-7.692, 0.888, -0.317], [-3.077, 3.553, -0.317], [-4.615, 0.888, -0.317], [-9.23, 0.0, 0.314], [-10.768, 2.664, 0.314], [-6.153, 5.329, 0.314], [-7.692, 2.664, 0.314], [-3.077, 5.329, 0.314], [-4.615, 2.664, 0.314], [0.0, 0.0, 0.314], [-1.538, 2.664, 0.314], [-9.23, 0.0, 2.206], [-10.768, 2.664, 2.206], [-6.153, 5.329, 2.206], [-7.692, 2.664, 2.206], [-3.077, 5.329, 2.206], [-4.615, 2.664, 2.206], [0.0, 0.0, 2.206], [-1.538, 2.664, 2.206], [0.0, 3.553, 2.831], [-1.538, 0.888, 2.831], [-9.23, 3.553, 2.831], [-10.768, 0.888, 2.831], [-6.153, 3.553, 2.831], [-7.692, 0.888, 2.831], [-3.077, 3.553, 2.831], [-4.615, 0.888, 2.831], [0.001, 3.555, 4.717], [-1.539, 0.892, 4.716], [-9.227, 3.552, 4.724], [-10.765, 0.891, 4.721], [-6.155, 3.551, 4.725], [-7.691, 0.885, 4.727], [-3.079, 3.555, 4.718], [-4.618, 0.889, 4.722], [-10.767, 4.443, 5.344], [0.0, 1.779, 5.34], [-7.691, 4.437, 5.357], [-9.226, 1.776, 5.354], [-4.618, 4.441, 5.347], [-6.157, 1.775, 5.356], [-1.539, 4.444, 5.338], [-3.079, 1.778, 5.343], [-12.306, 1.779, 7.224], [-1.539, 4.445, 7.221], [-3.079, 1.778, 7.23], [-10.767, 4.444, 7.232], [-4.618, 4.44, 7.236], [-9.223, 1.776, 7.252], [-7.689, 4.436, 7.256], [-6.159, 1.775, 7.256], [-1.539, 2.671, 7.847], [-10.769, 2.667, 7.852], [-9.23, 5.325, 7.873], [-3.077, 5.328, 7.856], [-12.311, 5.333, 7.853], [-4.614, 2.665, 7.866], [-6.15, 5.326, 7.883], [-7.69, 2.665, 7.902], [-1.541, 2.678, 9.733], [-10.775, 2.672, 9.74], [-9.235, 5.32, 9.772], [-3.076, -0.003, 9.746], [-4.608, 2.664, 9.76], [-12.318, 5.338, 9.744], [-6.145, -0.004, 9.79], [-7.691, 2.664, 9.84], [-3.061, 1.77, 10.375], [-10.793, 4.442, 10.389], [-0.011, 1.787, 10.365], [-9.26, 1.772, 10.409], [-1.544, 4.445, 10.411], [-4.592, 4.436, 10.419], [-7.692, 4.462, 10.448], [-6.123, 1.772, 10.435], [-10.996, 4.361, 12.79], [-9.645, 1.446, 12.761], [-2.968, 1.688, 12.759], [-0.169, 1.928, 12.752], [-1.573, 4.478, 12.844], [-7.526, 4.758, 12.847], [-4.526, 4.284, 12.848], [-5.817, 1.692, 12.842], [-7.883, 2.546, 14.139], [-9.936, 5.544, 15.183], [-10.501, 2.869, 14.969], [-1.349, 0.773, 15.016], [-0.669, 3.481, 15.207], [-3.466, 2.758, 15.295], [-3.831, 5.4, 15.269], [-6.085, 1.335, 15.725], [-6.148, 4.018, 15.412], [-8.046, 4.978, 16.944], [-8.554, 2.326, 16.731], [-11.706, 1.542, 17.093], [-10.758, 4.15, 17.43], [-1.506, 5.033, 17.54], [-1.828, 2.433, 17.588], [-4.234, 3.996, 17.72], [-4.192, 1.327, 17.984], [-6.397, 2.676, 18.461], [-6.57, 5.384, 19.112], [-9.428, 0.799, 19.048], [-8.672, 3.446, 19.429], [0.758, 2.7, 19.762], [0.36, 5.344, 19.572], [-1.945, 1.167, 20.062], [-1.851, 3.81, 20.072], [-4.15, 5.037, 20.134]]}, "structure_relaxed_in_r2scan": {"lattice_angstrom": [[0.0, 5.329, 0.0], [-12.307, 0.0, 0.0], [-4.449, -2.303, 34.881]], "species": ["Au", "Au", "Zn", "Zn", "Au", "Au", "Zn", "Au", "Au", "Au", "Au", "Au", "Au", "Si", "Si", "Si", "Si", "Si", "Si", "Si", "Si", "C", "C", "C", "C", "C", "C", "C", "C", "Si", "Si", "Si", "Si", "Si", "Si", "Si", "Si", "C", "C", "C", "C", "C", "C", "C", "C", "Si", "Si", "Si", "Si", "Si", "Si", "Si", "Si", "C", "C", "C", "C", "C", "C", "C", "C", "Si", "Si", "Si", "Si", "Si", "Si", "Si", "Si", "C", "C", "C", "C", "C", "C", "C", "C", "Si", "Si", "Si", "Si", "Si", "Si", "Si", "Si", "C", "C", "C", "C", "C", "C", "C", "C", "Si", "Si", "Si", "Si", "Si", "Si", "Si", "Si", "C", "C", "C", "C", "C", "C", "C", "C", "Si", "Si", "Si", "Si", "Si", "Si", "Si", "Si", "C", "C", "C", "C", "C", "C", "C", "C", "Si", "Si", "Si", "Si", "Si", "Si", "Si", "Si", "C", "C", "C", "C", "C", "C", "C", "C", "Si", "Si", "Si", "Si", "Si", "Si", "Si", "Si", "Au", "Au", "Au", "Au", "Zn", "Au", "Au", "Au", "Zn", "Au", "Zn", "Au", "Au", "Au", "Zn", "Au", "Au", "Zn", "Au", "Au", "Au", "Au", "Zn", "Au", "Au", "Zn", "Au", "Au", "Au", "Au", "Zn", "Au", "Au", "Zn"], "cartesian_positions_angstrom": [[0.104, 4.792, -13.938], [-2.589, 4.157, -13.678], [-3.049, 1.538, -13.357], [-5.155, 4.207, -13.334], [-5.899, 1.508, -13.291], [-7.621, 3.636, -12.696], [-9.948, 4.751, -12.502], [-0.663, 2.409, -12.594], [-10.077, 2.096, -12.264], [-4.492, 2.719, -11.21], [-3.104, 0.01, -11.159], [-7.966, 0.706, -11.167], [-12.085, 0.218, -11.166], [-6.049, 1.443, -9.772], [-9.112, 2.383, -9.813], [-11.011, 3.945, -9.734], [-1.474, 4.176, -9.751], [-5.062, 4.56, -9.705], [-2.686, 1.938, -9.712], [-7.504, 4.166, -9.716], [-0.173, 2.035, -9.65], [-9.24, 1.809, -7.942], [-10.809, 4.418, -7.893], [-6.16, 1.753, -7.887], [-4.642, 4.424, -7.866], [-3.057, 1.776, -7.867], [-1.542, 4.421, -7.869], [-7.69, 4.449, -7.844], [-0.012, 1.762, -7.791], [-9.251, 0.01, -7.328], [-3.089, -0.014, -7.273], [-4.619, 2.65, -7.263], [-12.32, 5.318, -7.232], [-7.697, 2.661, -7.241], [-10.768, 2.656, -7.212], [-6.166, -0.007, -7.194], [-1.541, 2.656, -7.168], [-9.244, 0.007, -5.39], [-10.766, 2.662, -5.331], [-6.157, 5.328, -5.321], [-7.694, 2.659, -5.348], [-3.082, 5.323, -5.363], [-4.62, 2.656, -5.358], [-0.007, -0.007, -5.34], [-1.544, 2.665, -5.307], [-10.768, 4.444, -4.722], [0.001, 1.771, -4.709], [-7.706, 4.443, -4.728], [-9.231, 1.77, -4.721], [-4.616, 4.434, -4.72], [-6.155, 1.776, -4.714], [-1.545, 4.444, -4.71], [-3.087, 1.768, -4.715], [-10.768, 4.441, -2.831], [0.0, 1.776, -2.831], [-7.692, 4.441, -2.831], [-9.23, 1.776, -2.831], [-4.615, 4.441, -2.831], [-6.153, 1.776, -2.831], [-1.538, 4.441, -2.831], [-3.077, 1.776, -2.831], [0.0, 3.553, -2.204], [-1.538, 0.888, -2.204], [-9.23, 3.553, -2.204], [-10.768, 0.888, -2.204], [-6.153, 3.553, -2.204], [-7.692, 0.888, -2.204], [-3.077, 3.553, -2.204], [-4.615, 0.888, -2.204], [0.0, 3.553, -0.317], [-1.538, 0.888, -0.317], [-9.23, 3.553, -0.317], [-10.768, 0.888, -0.317], [-6.153, 3.553, -0.317], [-7.692, 0.888, -0.317], [-3.077, 3.553, -0.317], [-4.615, 0.888, -0.317], [-9.23, 0.0, 0.314], [-10.768, 2.664, 0.314], [-6.153, 5.329, 0.314], [-7.692, 2.664, 0.314], [-3.077, 5.329, 0.314], [-4.615, 2.664, 0.314], [0.0, 0.0, 0.314], [-1.538, 2.664, 0.314], [-9.23, 0.0, 2.206], [-10.768, 2.664, 2.206], [-6.153, 5.329, 2.206], [-7.692, 2.664, 2.206], [-3.077, 5.329, 2.206], [-4.615, 2.664, 2.206], [0.0, 0.0, 2.206], [-1.538, 2.664, 2.206], [0.0, 3.553, 2.831], [-1.538, 0.888, 2.831], [-9.23, 3.553, 2.831], [-10.768, 0.888, 2.831], [-6.153, 3.553, 2.831], [-7.692, 0.888, 2.831], [-3.077, 3.553, 2.831], [-4.615, 0.888, 2.831], [0.002, 3.554, 4.714], [-1.538, 0.891, 4.712], [-9.229, 3.55, 4.723], [-10.765, 0.889, 4.719], [-6.155, 3.548, 4.722], [-7.691, 0.882, 4.725], [-3.078, 3.553, 4.714], [-4.618, 0.887, 4.719], [-10.767, 4.441, 5.346], [0.002, 1.778, 5.34], [-7.691, 4.434, 5.36], [-9.225, 1.774, 5.357], [-4.618, 4.439, 5.347], [-6.157, 1.773, 5.357], [-1.539, 4.443, 5.337], [-3.078, 1.777, 5.341], [-12.304, 1.78, 7.224], [-1.54, 4.445, 7.216], [-3.078, 1.776, 7.224], [-10.769, 4.442, 7.233], [-4.618, 4.437, 7.234], [-9.223, 1.772, 7.255], [-7.69, 4.43, 7.259], [-6.158, 1.77, 7.255], [-1.539, 2.671, 7.844], [-10.767, 2.667, 7.862], [-9.232, 5.319, 7.882], [-3.078, 5.327, 7.857], [-12.313, 5.332, 7.856], [-4.613, 2.661, 7.867], [-6.151, 5.322, 7.887], [-7.689, 2.658, 7.912], [-1.54, 2.673, 9.727], [-10.772, 2.672, 9.756], [-9.239, 5.314, 9.786], [-3.081, -0.003, 9.744], [-4.608, 2.659, 9.761], [-12.322, 5.337, 9.749], [-6.149, -0.011, 9.793], [-7.688, 2.656, 9.853], [-3.061, 1.767, 10.372], [-10.8, 4.445, 10.403], [-0.012, 1.784, 10.355], [-9.255, 1.769, 10.423], [-1.551, 4.439, 10.405], [-4.595, 4.432, 10.406], [-7.696, 4.45, 10.452], [-6.125, 1.763, 10.437], [-11.228, 4.398, 12.783], [-9.671, 1.389, 12.743], [-2.913, 1.685, 12.749], [-0.15, 1.895, 12.734], [-1.716, 4.439, 12.822], [-7.523, 4.796, 12.825], [-4.504, 4.237, 12.816], [-5.703, 1.624, 12.81], [-7.81, 2.511, 13.933], [-10.085, 5.549, 15.164], [-10.484, 2.875, 14.848], [-1.336, 0.799, 15.008], [-0.648, 3.503, 15.182], [-3.447, 2.781, 15.283], [-3.823, 5.457, 15.142], [-6.042, 1.349, 15.778], [-6.126, 4.022, 15.276], [-8.031, 5.05, 16.76], [-8.562, 2.41, 16.538], [-11.702, 1.561, 17.11], [-10.745, 4.137, 17.416], [-1.45, 4.99, 17.518], [-1.863, 2.403, 17.529], [-4.251, 4.169, 17.55], [-4.259, 1.507, 18.178], [-6.486, 2.779, 18.231], [-6.589, 5.39, 19.028], [-9.378, 0.834, 18.867], [-8.652, 3.466, 19.433], [0.838, 2.699, 19.76], [0.425, 5.352, 19.557], [-1.92, 1.13, 19.985], [-1.792, 3.775, 20.026], [-4.144, 4.933, 20.023]]}}, {"contact_face": "(111)", "contact_strains_percent": [6.7, 1.1], "area_angstrom2": 73.8, "formula": "C72Au47Si80Zn17", "electron_barrier_eV": 1.41, "hole_barrier_eV": 1.5, "interface_energy_J_per_m2": 1.69, "rough_electron_barrier_at_the_opposite_face_eV": 1.41, "k_mesh": [4, 4, 1], "largest_force_eV_per_angstrom": 0.067, "relaxation_settled": true, "thickest_mixed_layer_angstrom": 0.0, "contact_atoms": 64, "contact_atoms_over_3.6_angstrom_from_the_semiconductors": 45, "structure_from_the_learned_potential": {"lattice_angstrom": [[-1.538, 7.993, 0.0], [-9.23, 0.0, 0.0], [1.307, 3.948, 37.367]], "species": ["Au", "Au", "Zn", "Au", "Au", "Zn", "Zn", "Au", "Zn", "Au", "Au", "Au", "Au", "Au", "Au", "Si", "Si", "Si", "Si", "Si", "Si", "Si", "Si", "C", "C", "C", "C", "C", "C", "C", "C", "C", "Si", "Si", "Si", "Si", "Si", "Si", "Si", "Si", "Si", "C", "C", "C", "C", "C", "C", "C", "C", "C", "Si", "Si", "Si", "Si", "Si", "Si", "Si", "Si", "Si", "C", "C", "C", "C", "C", "C", "C", "C", "C", "Si", "Si", "Si", "Si", "Si", "Si", "Si", "Si", "Si", "C", "C", "C", "C", "C", "C", "C", "C", "C", "Si", "Si", "Si", "Si", "Si", "Si", "Si", "Si", "Si", "C", "C", "C", "C", "C", "C", "C", "C", "C", "Si", "Si", "Si", "Si", "Si", "Si", "Si", "Si", "Si", "C", "C", "C", "C", "C", "C", "C", "C", "C", "Si", "Si", "Si", "Si", "Si", "Si", "Si", "Si", "Si", "C", "C", "C", "C", "C", "C", "C", "C", "C", "Si", "Si", "Si", "Si", "Si", "Si", "Si", "Si", "Si", "C", "C", "C", "C", "C", "C", "C", "C", "C", "Si", "Si", "Si", "Si", "Si", "Si", "Si", "Si", "Si", "Au", "Au", "Au", "Au", "Au", "Au", "Zn", "Au", "Zn", "Zn", "Zn", "Zn", "Au", "Au", "Au", "Au", "Au", "Au", "Au", "Au", "Au", "Au", "Zn", "Zn", "Au", "Au", "Zn", "Zn", "Au", "Au", "Au", "Au", "Au", "Au", "Au", "Au", "Au", "Au", "Zn", "Zn", "Au", "Au", "Zn", "Zn", "Au", "Au", "Au", "Au", "Au"], "cartesian_positions_angstrom": [[-6.097, 0.824, -13.705], [-7.239, 5.569, -13.606], [-5.445, 7.487, -13.434], [-9.913, 7.015, -13.124], [-8.817, 3.128, -13.154], [-1.062, 0.883, -13.086], [-2.144, 4.483, -13.087], [-3.772, 2.151, -12.782], [-6.276, 3.196, -12.611], [-4.631, 5.215, -12.05], [-7.325, 0.866, -11.256], [-2.679, 0.075, -11.194], [-8.825, 5.342, -11.207], [-1.535, 2.733, -11.118], [-6.18, 6.431, -10.006], [-9.649, 7.116, -9.767], [-3.5, 2.002, -9.79], [-1.745, 4.73, -9.768], [-2.785, 6.881, -9.722], [-4.768, 4.265, -9.735], [-5.937, 2.062, -9.699], [-8.867, 2.116, -9.739], [-7.438, 4.127, -9.626], [-9.246, 7.108, -7.911], [-3.109, 1.795, -7.921], [-1.542, 4.454, -7.9], [-3.081, 7.098, -7.865], [-6.175, 7.082, -7.861], [-6.145, 1.784, -7.84], [-9.2, 1.782, -7.892], [-7.668, 4.422, -7.789], [-4.624, 4.449, -7.829], [-4.649, 7.983, -7.316], [-7.684, 7.975, -7.296], [-9.224, 5.329, -7.258], [-1.546, 2.664, -7.304], [-6.153, 5.353, -7.193], [-0.008, 0.006, -7.245], [-3.084, 5.332, -7.221], [-7.68, 2.656, -7.175], [-4.614, 2.675, -7.19], [-7.698, 7.992, -5.372], [-7.692, 2.656, -5.309], [-9.23, 5.332, -5.357], [-4.616, 7.998, -5.382], [-4.612, 2.664, -5.319], [-6.149, 5.327, -5.313], [-0.002, 0.004, -5.353], [-1.539, 2.663, -5.385], [-3.077, 5.327, -5.337], [-9.228, 7.109, -4.725], [-9.238, 1.775, -4.716], [-1.536, 4.438, -4.725], [-6.154, 7.112, -4.728], [-6.152, 1.763, -4.71], [-7.691, 4.444, -4.71], [-3.083, 7.111, -4.726], [-3.07, 1.769, -4.726], [-4.615, 4.442, -4.703], [-9.23, 7.105, -2.831], [-9.23, 1.776, -2.831], [-1.538, 4.441, -2.831], [-6.153, 7.105, -2.831], [-6.153, 1.776, -2.831], [-7.692, 4.441, -2.831], [-3.077, 7.105, -2.831], [-3.077, 1.776, -2.831], [-4.615, 4.441, -2.831], [-1.538, 6.217, -2.204], [-1.538, 0.888, -2.204], [-3.077, 3.553, -2.204], [-7.692, 6.217, -2.204], [-7.692, 0.888, -2.204], [-9.23, 3.553, -2.204], [-4.615, 6.217, -2.204], [-4.615, 0.888, -2.204], [-6.153, 3.553, -2.204], [-1.538, 6.217, -0.317], [-1.538, 0.888, -0.317], [-3.077, 3.553, -0.317], [-7.692, 6.217, -0.317], [-7.692, 0.888, -0.317], [-9.23, 3.553, -0.317], [-4.615, 6.217, -0.317], [-4.615, 0.888, -0.317], [-6.153, 3.553, -0.317], [-7.692, 7.993, 0.314], [-7.692, 2.664, 0.314], [-9.23, 5.329, 0.314], [-4.615, 7.993, 0.314], [-4.615, 2.664, 0.314], [-6.153, 5.329, 0.314], [0.0, 0.0, 0.314], [-1.538, 2.664, 0.314], [-3.077, 5.329, 0.314], [-7.692, 7.993, 2.206], [-7.692, 2.664, 2.206], [-9.23, 5.329, 2.206], [-4.615, 7.993, 2.206], [-4.615, 2.664, 2.206], [-6.153, 5.329, 2.206], [0.0, 0.0, 2.206], [-1.538, 2.664, 2.206], [-3.077, 5.329, 2.206], [-1.538, 6.217, 2.831], [-1.538, 0.888, 2.831], [-3.077, 3.553, 2.831], [-7.692, 6.217, 2.831], [-7.692, 0.888, 2.831], [-9.23, 3.553, 2.831], [-4.615, 6.217, 2.831], [-4.615, 0.888, 2.831], [-6.153, 3.553, 2.831], [-1.538, 6.22, 4.718], [-1.539, 0.891, 4.723], [-3.076, 3.554, 4.72], [-7.694, 6.217, 4.721], [-7.689, 0.89, 4.724], [-9.229, 3.554, 4.721], [-4.614, 6.215, 4.724], [-4.616, 0.887, 4.722], [-6.152, 3.551, 4.724], [-9.232, 7.106, 5.348], [-9.228, 1.778, 5.346], [-1.538, 4.445, 5.342], [-6.156, 7.103, 5.344], [-6.15, 1.776, 5.354], [-7.691, 4.441, 5.347], [-3.074, 7.106, 5.345], [-3.081, 1.78, 5.346], [-4.613, 4.437, 5.351], [-1.539, 4.448, 7.23], [-3.073, 7.107, 7.236], [-7.689, 4.444, 7.238], [-6.157, 7.102, 7.232], [-9.226, 1.785, 7.237], [-9.238, 7.107, 7.243], [-3.084, 1.783, 7.237], [-4.611, 4.433, 7.249], [-6.15, 1.774, 7.255], [-1.54, 2.674, 7.846], [-9.231, 5.327, 7.864], [-4.615, 7.994, 7.843], [-7.699, 7.985, 7.866], [-6.146, 5.325, 7.863], [-7.687, 2.671, 7.87], [-0.004, 0.013, 7.874], [-3.076, 5.331, 7.872], [-4.617, 2.663, 7.896], [-1.545, 2.682, 9.724], [-3.081, -0.0, 9.718], [-9.233, 5.316, 9.762], [-6.13, 5.324, 9.757], [-7.716, 7.966, 9.767], [-3.08, 5.338, 9.768], [-7.677, 2.685, 9.774], [-0.012, 0.036, 9.785], [-4.622, 2.65, 9.841], [-6.147, 7.103, 10.36], [-9.27, 7.086, 10.417], [-7.672, 4.468, 10.406], [-3.044, 1.756, 10.372], [-1.55, 4.444, 10.412], [-9.238, 1.831, 10.4], [-6.177, 1.742, 10.434], [-3.09, 7.119, 10.403], [-4.602, 4.45, 10.462], [-5.963, 7.228, 12.733], [-9.804, 6.648, 12.774], [-2.582, 1.596, 12.727], [-6.686, 1.168, 12.773], [-9.199, 2.475, 12.764], [-7.46, 4.82, 12.816], [-1.947, 4.322, 12.868], [-4.564, 4.425, 12.932], [-3.293, 6.982, 12.83], [-4.624, 1.923, 14.117], [-7.161, 2.962, 14.694], [-7.894, 7.175, 14.611], [-9.447, 4.488, 14.891], [-8.777, 0.527, 14.864], [-2.657, 6.024, 15.123], [-5.014, 7.668, 15.227], [-1.95, 2.141, 15.387], [-5.846, 1.267, 16.33], [-6.601, 5.303, 15.86], [-4.242, 3.796, 15.862], [-8.679, 2.579, 16.808], [-9.362, 6.616, 16.733], [-1.723, 4.263, 17.146], [-2.395, 8.105, 17.177], [-4.272, 6.169, 17.574], [-3.317, 1.054, 17.686], [-6.848, 7.113, 17.932], [-6.222, 3.361, 17.936], [-7.647, 0.725, 18.55], [-8.449, 4.75, 18.531], [-3.686, 3.622, 18.827], [-1.134, 2.25, 19.106], [-1.751, 6.167, 19.136], [-5.748, 5.283, 19.849], [-4.986, 1.267, 19.951], [-4.03, 7.685, 20.058], [-8.093, 6.885, 20.297], [-7.655, 2.839, 20.371], [0.066, 0.54, 20.764], [-0.692, 4.239, 20.861], [-2.741, 2.393, 21.459], [-3.253, 5.19, 21.352], [-5.317, 3.225, 21.658], [-5.933, 7.32, 21.954], [-7.381, 4.969, 22.228], [-6.864, 0.953, 22.25], [-3.335, 7.992, 22.707], [-10.051, 6.447, 22.28], [-9.552, 2.545, 22.985]]}, "structure_relaxed_in_r2scan": {"lattice_angstrom": [[-1.538, 7.993, 0.0], [-9.23, 0.0, 0.0], [1.137, 3.783, 37.204]], "species": ["Au", "Au", "Zn", "Au", "Au", "Zn", "Zn", "Au", "Zn", "Au", "Au", "Au", "Au", "Au", "Au", "Si", "Si", "Si", "Si", "Si", "Si", "Si", "Si", "C", "C", "C", "C", "C", "C", "C", "C", "C", "Si", "Si", "Si", "Si", "Si", "Si", "Si", "Si", "Si", "C", "C", "C", "C", "C", "C", "C", "C", "C", "Si", "Si", "Si", "Si", "Si", "Si", "Si", "Si", "Si", "C", "C", "C", "C", "C", "C", "C", "C", "C", "Si", "Si", "Si", "Si", "Si", "Si", "Si", "Si", "Si", "C", "C", "C", "C", "C", "C", "C", "C", "C", "Si", "Si", "Si", "Si", "Si", "Si", "Si", "Si", "Si", "C", "C", "C", "C", "C", "C", "C", "C", "C", "Si", "Si", "Si", "Si", "Si", "Si", "Si", "Si", "Si", "C", "C", "C", "C", "C", "C", "C", "C", "C", "Si", "Si", "Si", "Si", "Si", "Si", "Si", "Si", "Si", "C", "C", "C", "C", "C", "C", "C", "C", "C", "Si", "Si", "Si", "Si", "Si", "Si", "Si", "Si", "Si", "C", "C", "C", "C", "C", "C", "C", "C", "C", "Si", "Si", "Si", "Si", "Si", "Si", "Si", "Si", "Si", "Au", "Au", "Au", "Au", "Au", "Au", "Zn", "Au", "Zn", "Zn", "Zn", "Zn", "Au", "Au", "Au", "Au", "Au", "Au", "Au", "Au", "Au", "Au", "Zn", "Zn", "Au", "Au", "Zn", "Zn", "Au", "Au", "Au", "Au", "Au", "Au", "Au", "Au", "Au", "Au", "Zn", "Zn", "Au", "Au", "Zn", "Zn", "Au", "Au", "Au", "Au", "Au"], "cartesian_positions_angstrom": [[-5.997, 0.622, -13.641], [-7.103, 5.582, -13.77], [-5.243, 7.474, -13.458], [-9.845, 7.057, -13.103], [-8.745, 3.238, -13.194], [-0.99, 0.903, -13.148], [-1.982, 4.695, -12.892], [-3.743, 2.099, -12.797], [-6.232, 3.06, -12.719], [-4.79, 5.143, -12.049], [-7.251, 0.851, -11.2], [-2.59, 0.142, -11.177], [-8.52, 5.498, -11.29], [-1.449, 2.753, -11.206], [-6.007, 6.458, -9.96], [-9.614, 7.055, -9.791], [-3.435, 2.071, -9.763], [-2.068, 4.559, -9.744], [-2.758, 6.888, -9.713], [-4.594, 4.346, -9.677], [-5.938, 2.19, -9.699], [-8.871, 2.088, -9.754], [-7.504, 4.122, -9.634], [-9.243, 7.101, -7.927], [-3.101, 1.796, -7.904], [-1.58, 4.441, -7.898], [-3.072, 7.092, -7.858], [-6.166, 7.078, -7.87], [-6.142, 1.804, -7.85], [-9.207, 1.78, -7.902], [-7.686, 4.427, -7.8], [-4.639, 4.449, -7.782], [-4.64, 7.983, -7.314], [-7.681, 7.982, -7.321], [-9.246, 5.323, -7.28], [-1.543, 2.661, -7.286], [-6.17, 5.351, -7.192], [-0.001, 0.003, -7.252], [-3.096, 5.334, -7.186], [-7.686, 2.661, -7.182], [-4.614, 2.671, -7.17], [-7.699, 7.993, -5.383], [-7.692, 2.659, -5.313], [-9.241, 5.33, -5.369], [-4.616, 7.996, -5.379], [-4.614, 2.662, -5.306], [-6.158, 5.33, -5.31], [0.0, 0.004, -5.355], [-1.536, 2.661, -5.372], [-3.08, 5.329, -5.316], [-9.229, 7.107, -4.733], [-9.234, 1.774, -4.718], [-1.538, 4.437, -4.722], [-6.157, 7.113, -4.73], [-6.156, 1.762, -4.713], [-7.699, 4.446, -4.714], [-3.082, 7.114, -4.724], [-3.07, 1.767, -4.723], [-4.622, 4.444, -4.7], [-9.23, 7.105, -2.831], [-9.23, 1.776, -2.831], [-1.538, 4.441, -2.831], [-6.153, 7.105, -2.831], [-6.153, 1.776, -2.831], [-7.692, 4.441, -2.831], [-3.077, 7.105, -2.831], [-3.077, 1.776, -2.831], [-4.615, 4.441, -2.831], [-1.538, 6.217, -2.204], [-1.538, 0.888, -2.204], [-3.077, 3.553, -2.204], [-7.692, 6.217, -2.204], [-7.692, 0.888, -2.204], [-9.23, 3.553, -2.204], [-4.615, 6.217, -2.204], [-4.615, 0.888, -2.204], [-6.153, 3.553, -2.204], [-1.538, 6.217, -0.317], [-1.538, 0.888, -0.317], [-3.077, 3.553, -0.317], [-7.692, 6.217, -0.317], [-7.692, 0.888, -0.317], [-9.23, 3.553, -0.317], [-4.615, 6.217, -0.317], [-4.615, 0.888, -0.317], [-6.153, 3.553, -0.317], [-7.692, 7.993, 0.314], [-7.692, 2.664, 0.314], [-9.23, 5.329, 0.314], [-4.615, 7.993, 0.314], [-4.615, 2.664, 0.314], [-6.153, 5.329, 0.314], [0.0, 0.0, 0.314], [-1.538, 2.664, 0.314], [-3.077, 5.329, 0.314], [-7.692, 7.993, 2.206], [-7.692, 2.664, 2.206], [-9.23, 5.329, 2.206], [-4.615, 7.993, 2.206], [-4.615, 2.664, 2.206], [-6.153, 5.329, 2.206], [0.0, 0.0, 2.206], [-1.538, 2.664, 2.206], [-3.077, 5.329, 2.206], [-1.538, 6.217, 2.831], [-1.538, 0.888, 2.831], [-3.077, 3.553, 2.831], [-7.692, 6.217, 2.831], [-7.692, 0.888, 2.831], [-9.23, 3.553, 2.831], [-4.615, 6.217, 2.831], [-4.615, 0.888, 2.831], [-6.153, 3.553, 2.831], [-1.539, 6.218, 4.717], [-1.538, 0.888, 4.722], [-3.076, 3.551, 4.718], [-7.693, 6.216, 4.719], [-7.688, 0.888, 4.722], [-9.229, 3.553, 4.718], [-4.615, 6.213, 4.724], [-4.615, 0.886, 4.72], [-6.151, 3.549, 4.722], [-9.232, 7.104, 5.347], [-9.226, 1.777, 5.344], [-1.539, 4.442, 5.341], [-6.156, 7.102, 5.346], [-6.149, 1.774, 5.355], [-7.689, 4.439, 5.345], [-3.076, 7.104, 5.348], [-3.079, 1.776, 5.348], [-4.612, 4.434, 5.352], [-1.54, 4.442, 7.225], [-3.075, 7.105, 7.24], [-7.685, 4.44, 7.233], [-6.158, 7.099, 7.232], [-9.222, 1.78, 7.23], [-9.237, 7.103, 7.24], [-3.079, 1.775, 7.24], [-4.61, 4.428, 7.245], [-6.147, 1.769, 7.254], [-1.533, 2.667, 7.849], [-9.231, 5.321, 7.858], [-4.621, 7.988, 7.857], [-7.698, 7.98, 7.874], [-6.142, 5.323, 7.867], [-7.684, 2.667, 7.869], [-0.002, 0.012, 7.874], [-3.076, 5.326, 7.872], [-4.612, 2.656, 7.902], [-1.532, 2.671, 9.727], [-3.09, -0.009, 9.744], [-9.234, 5.315, 9.753], [-6.133, 5.323, 9.762], [-7.712, 7.967, 9.781], [-3.08, 5.328, 9.769], [-7.677, 2.676, 9.769], [-0.008, 0.031, 9.784], [-4.61, 2.646, 9.844], [-6.159, 7.095, 10.391], [-9.263, 7.083, 10.399], [-7.681, 4.455, 10.39], [-3.037, 1.757, 10.385], [-1.545, 4.436, 10.391], [-9.228, 1.818, 10.412], [-6.175, 1.748, 10.437], [-3.082, 7.111, 10.396], [-4.606, 4.44, 10.457], [-6.049, 7.181, 12.782], [-9.916, 6.772, 12.702], [-2.416, 1.494, 12.681], [-6.446, 1.313, 12.813], [-9.022, 2.387, 12.786], [-7.504, 4.82, 12.75], [-1.821, 4.212, 12.807], [-4.546, 4.489, 12.9], [-3.344, 6.933, 12.808], [-4.385, 2.011, 14.102], [-6.868, 3.182, 14.733], [-8.32, 7.346, 14.59], [-9.177, 4.521, 14.95], [-9.398, 0.367, 14.864], [-2.609, 5.598, 14.938], [-4.59, 7.81, 15.099], [-2.0, 2.564, 15.329], [-5.817, 1.186, 16.097], [-6.558, 5.743, 15.526], [-4.524, 3.828, 15.962], [-8.618, 2.399, 16.651], [-9.657, 6.673, 16.732], [-1.667, 4.347, 17.203], [-2.395, 8.192, 17.533], [-4.272, 6.248, 17.418], [-3.334, 1.166, 17.542], [-6.855, 7.123, 17.824], [-6.181, 3.125, 17.992], [-7.454, 0.744, 18.465], [-8.252, 4.763, 18.191], [-3.706, 3.701, 18.77], [-1.127, 2.443, 18.991], [-1.714, 6.042, 19.238], [-5.76, 5.354, 19.685], [-4.945, 1.105, 19.848], [-3.954, 7.706, 19.864], [-8.199, 6.752, 20.201], [-7.81, 2.88, 20.252], [0.035, 0.535, 20.592], [-0.732, 4.272, 20.968], [-2.778, 2.348, 21.267], [-3.297, 5.177, 21.373], [-5.338, 3.229, 21.291], [-5.937, 7.206, 21.739], [-7.324, 4.919, 22.123], [-6.903, 0.94, 22.036], [-3.422, 7.883, 22.58], [-10.072, 6.542, 22.31], [-9.564, 2.356, 22.769]]}}], "notes_on_the_results": {"notes": ["the search could add or remove atoms at the chemical potentials given, as if from a reservoir, and the interface energy includes what that gained; had the two crystals been their only source, with pure elements left over, the same cells would give 1.99 J/m², or less if those elements reacted in turn"]}, "run_times": ["structure search with the learned potential PET-MAD, 3 runs (138 to 216 atoms): 800 to 1,228 s each on 16 vCPUs (AMD EPYC).", "r²SCAN relaxation in our DFT code, 3 runs (138 to 216 atoms): 293 to 500 s each on 16 vCPUs (Intel Xeon).", "r²SCAN single point in our DFT code (138 atoms): 844 s on 16 vCPUs (Intel Xeon).", "r²SCAN single point in our DFT code, 2 runs (183 to 216 atoms): 309 to 610 s each on 16 vCPUs (Intel Xeon)."]}